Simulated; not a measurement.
{"formula": "MgAs2Se4", "space_group": "R-3m", "property": "electric field gradients and quadrupole couplings", "method": {"name": "r²SCAN+rVV10", "program": "our DFT code", "known_error": "In our tests on 74 crystals, 83 quadrupole couplings of various elements lay typically 10% from the measured ones, and within 25% four times in five, though small ones can be far off."}, "notes": ["The gradients are for atoms at rest. Vzz is the tensor's principal value of largest size. A coupling is the size of eQVzz/h, for the isotope's tabulated quadrupole moment Q (Stone, IAEA, INDC(NDS)-0833, 2021). A site's number counts its element's sites in the structure's order."], "caution": "The crystal's structure or ground state is in some doubt; see the notes after the results.", "values": {"sites": {"Mg": {"Vzz_1e21_V_per_m2": -0.154, "asymmetry": 0.0, "isotope": "25Mg", "quadrupole_coupling_size_MHz": 0.743, "highest_NQR_line_MHz": 0.223}, "As": {"Vzz_1e21_V_per_m2": -0.199, "asymmetry": 0.0, "Vzz_axis": "along c", "isotope": "75As", "quadrupole_coupling_size_MHz": 1.49, "highest_NQR_line_MHz": 0.747}, "Se1": {"Vzz_1e21_V_per_m2": -9.02, "asymmetry": 0.0}, "Se2": {"Vzz_1e21_V_per_m2": 7.49, "asymmetry": 0.0}}}, "structure": {"cell": {"a": 3.814, "c": 37.584}, "sites": [["Mg", "3a", 0, 0, 0], ["As", "6c", 0, 0, 0.4227], ["Se", "6c", 0, 0, 0.1267], ["Se", "6c", 0, 0, 0.2917]], "relaxed_in": "r²SCAN+rVV10", "starting_structure": "a calculated one from the Alexandria database"}, "ground_state": {"method": "r²SCAN+rVV10", "program": "our DFT code", "energy_above_hull_meV_per_atom": 52, "magnetic_order": "none"}, "repeats": [{"of": "a calculation of field gradients", "report": ["Electric field gradients at As, by VASP in r²SCAN+rVV10, for the crystal at rest. Vzz is the tensor's principal value of largest size, in 10²¹ V/m², and η its asymmetry. C_Q is the size of eQVzz/h, for ⁷⁵As, which has spin 3/2 and Q = +311 mb. Every atom is held where it was in our DFT code's calculation of the field gradients.", "As: Vzz = −0.157 along c and η = 0, so ⁷⁵As has C_Q = 1.18 MHz and its NQR line at 0.591 MHz.", "Vzz at other sites: Mg −0.16, Se1 −8.77, Se2 +7.39.", "In our tests in r²SCAN, gradients of under 10²¹ V/m² differed between the two codes by 0.09 × 10²¹ or more at one site in ten.", "The number of sites follows from the structure, which the repeat holds, so it isn't checked."]}], "notes_on_the_results": {"notes": ["By Löwdin's projections, As's p orbital along the axis of Vzz holds 0.89 electrons, and the two across it 0.89 each on average. These counts move charge from anions to cations, so they compare only between sites with like neighbours, and to about 0.03 electron. In our tests an imbalance of under 0.2 electron followed the gradient poorly.", "The remaining notes are on the crystal's structure and ground state.", "At its size, the gap in r²SCAN+rVV10 is typically 20 to 40% too narrow, by our tests, and can be under half the real one."]}, "run_times": {"this_property": ["Our DFT code, r²SCAN+rVV10 single point with electric field gradients (7 atoms, 256 k-points): 11 s on 4 vCPUs (AMD EPYC).", "Our DFT code, r²SCAN+rVV10 single point (7 atoms, 256 k-points): 15 s on 4 vCPUs (AMD EPYC).", "Together these used 1.7 vCPU-minutes."]}}